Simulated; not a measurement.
{"subject": "A step of wet etching: the Si–Ge bond of SiH(GeH₃)F–GeH₃, attacked in water by peracetic acid, as an oxidant, with 3 further water molecules", "context": "The cluster is a free molecule that stands for one site of SiGe, with no lattice to hold it. The etchant is met in mixtures of HF, H₂O₂ and acetic acid. Clusters and etchants are crossed systematically, so this needn't be a workable etch, and one step's rate isn't a film's etch rate.", "cluster_smiles": "F[SiH:1]([GeH3])[GeH3:2]", "etchant_smiles": "[OH:3][O:4]C(C)=O", "numbered_atoms": "1 is the centre, 2 leaves it, and 3 or an atom like it attacks, and parts from 4. Protons on N, O, S and halogens are free to move, so the names are of the starting forms.", "total_charge": 0, "method": {"search": "A learned potential (OrbMol-v2), with a correction for the solvent that we fitted to DFT, searched at random for the complexes, intermediates and saddles, with protons passing directly or by way of the other molecules. It kept only paths on which the named etchant breaks the named bond, though a water may bind the centre too, and which leave the cluster's other bonds whole. So an attack by another of the molecules, on another bond or on a capping group may be faster. Most of that search ran on a quicker network that we taught to copy the potential, which then refined the lowest. All structures are closed shells, so no path by way of radicals, or of the solid's own electrons and holes, was searched.", "structures_and_vibrations": "B3LYP-D4 in PySCF, in a C-PCM continuum of water with SMD's radii (but at least 2 Å for metals), then converged the lowest candidates, followed each saddle downhill to both its ends by relaxations in short steps, and gave the vibrations, by differences of its forces. Its basis is def2-SVP on H to F, and def2-TZVP on heavier atoms without the main groups' f functions, with diffuse functions on N, chalcogens and halogens. Every structure, vibration and energy here is from DFT or beyond. ", "energies": "Final energies are single points by PySCF, in the def2-TZVPD basis with density fitting, in SMD's continuum of water at 25 °C, with SMD18's radii for Br and I and at least 2 Å for each metal. Elements past Kr have def2's scalar-relativistic core potentials, and there is no other relativity, no spin–orbit coupling and no counterpoise correction. The second continuum is C-PCM, with 1.2 times the van der Waals radii (1.32 Å for H, and at least 2.4 Å for metals) and no surface tensions. The values in a vacuum are on the same structures. There most ions with two or more negative charges don't bind their last electrons, which only the basis holds in. CCSD(T) is a composite estimate of its basis limit in a vacuum, with ωB97M-V's solvation energy added: Hartree–Fock in quadruple zeta, MP2's correlation extrapolated from triple and quadruple zeta (both by PySCF), and Psi4's DLPNO-CCSD(T) less its local MP2 in triple zeta, with its normal cut-offs, but for a tight one on pairs and looser ones on triples. The bases are jun-cc-pV(n+d)Z for H, B to F and Al to Cl, cc-pwCVnZ for the d block, and aug-cc-pwCVnZ less its highest diffuse shell for the heavier p block, with core potentials from Cu on. The d block's outer cores and the heavier p block's d shells are correlated, and other cores are frozen. On 14 small reactions of ours, the local approximation was 0.014 eV (0.6% of their mean size) from canonical CCSD(T) on average, and at most 0.04 eV (3%), and bound every complex a little too weakly.", "charges_and_bond_orders": "Charges, Wiberg's bond orders (both in intrinsic atomic orbitals) and frontier levels are ωB97M-V's in SMD. Atoms are numbered by their lines in that point's own structure, and angles are in degrees.", "free_energies": "A free energy adds to each method's energy the zero-point and thermal terms of a rigid rotor and harmonic oscillator, with Grimme's free-rotor entropy for soft modes, at 1 mol/L. Each state is the lowest arrangement that was found for it, with no symmetry number or entropy of conformers, so values are for one bond. Changes of conformer and of hydrogen bonds, the moves of protons away from an intermediate's centre or within the reactants' and products' complexes, and a metal's uptake of water are all taken to be fast.", "barriers_and_rates": "The barrier is the largest rise in free energy along the path, from the separate reactants, their complex, or any intermediate that is reached before that rise's top. B3LYP-D4, with estimated thermal terms, judges which minima off the path are so reached. But where such a minimum seemed deep enough to raise the barrier, and its way in lay within about 30 kJ/mol of that top, ωB97M-V at 25 °C settles it for all methods. Every method's barrier is along the path that is lowest by ωB97M-V, which needn't be its own lowest. Rates are Eyring's, with no tunnelling or recrossing. The continuum is that of pure water at 25 °C at every temperature, which is a rough stand-in for a hot or concentrated bath, and its own entropy is counted in the energy. Bringing molecules together costs a gas's entropy here, so a barrier from the separate reactants probably grows too fast with temperature, by roughly 15 kJ/mol in 100 K, and these rates give no reliable activation energy."}, "known_errors": "These calculations missed their check against measurements, in every method. On 31 measured rates of molecules in water, ωB97M-V's barriers are 13 kJ/mol (17%) off on average, which is over a hundredfold in rate. It orders 49 of 53 clearly different pairs of molecules' rates rightly, but its differences are about as far off as the measured ones are large. Against 19 etch rates of Si, Ge and their compounds, each taken as one site's barrier, it's 27 kJ/mol (30%) off, and orders only 16 of 21 clear pairs rightly, so it doesn't predict selectivities. Its 22 activation energies are 30 kJ/mol (51%) too low on average. No molecule tested an oxidation, fluoride's attack on Si, or any bond of Si or Ge but Si–O, and nothing tested HfO₂, ZrO₂, a low-k film or any III–V compound but AlN. For bonds of Ge, ωB97M-V rightly makes SiGe slower than Si in TMAH, but with a barrier 40 kJ/mol (46%) too high. That of Ge in H₂O₂ is 57 (83%) too high, which wrongly makes it slower than Si there, though it really etches far faster. In our oxidations by peroxides, ωB97M-V is on average 14 kJ/mol (about 12% of the barrier) above CCSD(T) at 100 highest saddles whose O–O is over 1.7 Å, by up to 49, but on average level with it at 292 shorter ones. So a barrier with a long O–O is probably too high, and its choice between two mechanisms with unlike O–O lengths is unreliable. The products' complex is the lowest oxidised form that was found, which may lie further steps beyond the last saddle. In our own tests, three new searches in place of the one, with an earlier and less thorough way of following them up, moved 102 barriers by 4 kJ/mol (6%) on average, 13 of them by over 10, and by at most 26. Converging and vibrating the structures again in a triple-zeta basis on every atom moved 21 smaller cases' barriers by 1.2 kJ/mol (1.4%) on average, and by at most 4. The forces leave out the grid's response. Adding it, on a finer grid, moved 34 structures' free energies by 0.3 kJ/mol on average (0.4% of a typical barrier), and by at most 3.", "separate_reactants": {"about": "The zero of every level is the cluster alone at 1 mol/L, and the etchant together with its waters at 1 mol/L, each in the continuum.", "cluster": {"centre": "Si2", "centre's_charge": 0.81, "centre's_neighbours": [{"atoms": "Si2–Ge4", "group": "GeH₃, which leaves", "length_ang": 2.393, "bond_order": 0.97, "charge": 0.21}, {"atoms": "Si2–F1", "group": "F", "length_ang": 1.648, "bond_order": 0.59, "charge": -0.6, "hydrogen_bonds_accepted": 0, "angle_from_the_leaving_atom": 108}, {"atoms": "Si2–Ge3", "group": "GeH₃", "length_ang": 2.392, "bond_order": 0.97, "charge": 0.21, "angle_from_the_leaving_atom": 114}, {"atoms": "Si2–H5", "group": "H", "length_ang": 1.486, "bond_order": 0.92, "charge": -0.15, "angle_from_the_leaving_atom": 111}], "highest_filled_eV": -9.451, "lowest_empty_eV": 0.925}, "etchant_with_its_waters": {"molecules": "C₂H₄O₃ + 3 H₂O", "highest_filled_eV": -11.032}}, "mechanism": "oxidation in several steps", "lowest_path_found": [{"point": "the reactants' complex", "molecules": "C₂H₄O₃ + Ge₂SiH₇F + 3 H₂O", "free_energy_at_25_C_kJ_per_mol": {"ωB97M-V": 23.2, "PBE0-D3(BJ)": 27.3, "r²SCAN-D4": 25.8, "LC-ωPBE-D3(BJ)": 24.6, "ωB97M-V in C-PCM": 26.0}, "energy_without_thermal_terms_by_ωB97M-V_kJ_per_mol": -31.7, "centre": "Si2", "centre's_charge": 0.79, "centre's_neighbours": [{"atoms": "Si2–Ge4", "group": "GeH₃, which leaves", "length_ang": 2.393, "bond_order": 0.96, "charge": 0.21}, {"atoms": "Si2–F1", "group": "F", "length_ang": 1.662, "bond_order": 0.56, "charge": -0.61, "hydrogen_bonds_accepted": 0, "angle_from_the_leaving_atom": 105}, {"atoms": "Si2–Ge3", "group": "GeH₃", "length_ang": 2.393, "bond_order": 0.97, "charge": 0.21, "angle_from_the_leaving_atom": 116}, {"atoms": "Si2–H13", "group": "H", "length_ang": 1.482, "bond_order": 0.92, "charge": -0.15, "angle_from_the_leaving_atom": 113}]}, {"point": "saddle 1", "what": "Between the two ends of its descents, Si2–O5 forms and H28 moves from O5 to O12.", "unstable_mode_per_cm": "276i", "that_mode_mostly_changes": ["O5–H28", "O12–H28"], "free_energy_at_25_C_kJ_per_mol": {"ωB97M-V": 38.8, "PBE0-D3(BJ)": 37.2, "r²SCAN-D4": 30.4, "LC-ωPBE-D3(BJ)": 38.0, "ωB97M-V in C-PCM": 45.8}, "energy_without_thermal_terms_by_ωB97M-V_kJ_per_mol": -12.5, "note": "By ωB97M-V, with the thermal terms, it lies under a neighbouring minimum, and so is no barrier from that side.", "centre": "Si2", "centre's_charge": 0.82, "centre's_neighbours": [{"atoms": "Si2–Ge4", "group": "GeH₃, which leaves", "length_ang": 2.402, "bond_order": 0.93, "charge": 0.18}, {"atoms": "Si2–F1", "group": "F", "length_ang": 1.719, "bond_order": 0.47, "charge": -0.66, "hydrogen_bonds_accepted": 0, "angle_from_the_leaving_atom": 96}, {"atoms": "Si2–Ge3", "group": "GeH₃", "length_ang": 2.395, "bond_order": 0.95, "charge": 0.19, "angle_from_the_leaving_atom": 119}, {"atoms": "Si2–O5", "group": "O(O)", "length_ang": 2.091, "bond_order": 0.3, "charge": -0.45, "hydrogen_bonds_accepted": 1, "angle_from_the_leaving_atom": 82}, {"atoms": "Si2–H13", "group": "H", "length_ang": 1.481, "bond_order": 0.91, "charge": -0.16, "angle_from_the_leaving_atom": 120}], "other_changing_bonds": [{"atoms": "O5–H28", "length_ang": 1.292, "bond_order": 0.34}, {"atoms": "O12–H28", "length_ang": 1.137, "bond_order": 0.49}]}, {"point": "intermediate 1", "what": "an adduct", "molecules": "Ge₂SiC₂H₁₀O₃F⁻ + H₃O⁺ + 2 H₂O", "free_energy_at_25_C_kJ_per_mol": {"ωB97M-V": 39.7, "PBE0-D3(BJ)": 38.0, "r²SCAN-D4": 30.8, "LC-ωPBE-D3(BJ)": 39.4, "ωB97M-V in C-PCM": 48.8}, "energy_without_thermal_terms_by_ωB97M-V_kJ_per_mol": -14.5, "centre": "Si2", "centre's_charge": 0.83, "centre's_neighbours": [{"atoms": "Si2–Ge4", "group": "GeH₃, which leaves", "length_ang": 2.406, "bond_order": 0.92, "charge": 0.18}, {"atoms": "Si2–F1", "group": "F", "length_ang": 1.733, "bond_order": 0.45, "charge": -0.67, "hydrogen_bonds_accepted": 0, "angle_from_the_leaving_atom": 94}, {"atoms": "Si2–Ge3", "group": "GeH₃", "length_ang": 2.398, "bond_order": 0.95, "charge": 0.17, "angle_from_the_leaving_atom": 119}, {"atoms": "Si2–O5", "group": "O(O)", "length_ang": 2.001, "bond_order": 0.35, "charge": -0.48, "hydrogen_bonds_accepted": 1, "angle_from_the_leaving_atom": 83}, {"atoms": "Si2–H13", "group": "H", "length_ang": 1.483, "bond_order": 0.91, "charge": -0.17, "angle_from_the_leaving_atom": 121}]}, {"point": "saddle 2", "what": "Between the two ends of its descents, Ge4–O5 forms, Si2–Ge4 breaks, O5–O6 breaks, H25 moves from O10 to O12 and H29 moves from O12 to O9.", "unstable_mode_per_cm": "493i", "that_mode_mostly_changes": ["O5–O6", "Ge4–O5"], "free_energy_at_25_C_kJ_per_mol": {"ωB97M-V": 77.0, "PBE0-D3(BJ)": 63.4, "r²SCAN-D4": 30.5, "LC-ωPBE-D3(BJ)": 94.0, "ωB97M-V in C-PCM": 89.4}, "energy_without_thermal_terms_by_ωB97M-V_kJ_per_mol": 20.2, "centre": "Si2", "centre's_charge": 0.95, "centre's_neighbours": [{"atoms": "Si2–Ge4", "group": "GeH₃, which leaves", "length_ang": 2.493, "bond_order": 0.72, "charge": 0.2}, {"atoms": "Si2–F1", "group": "F", "length_ang": 1.732, "bond_order": 0.45, "charge": -0.65, "hydrogen_bonds_accepted": 0, "angle_from_the_leaving_atom": 86}, {"atoms": "Si2–Ge3", "group": "GeH₃", "length_ang": 2.399, "bond_order": 0.93, "charge": 0.15, "angle_from_the_leaving_atom": 117}, {"atoms": "Si2–O5", "group": "O(O)", "length_ang": 1.779, "bond_order": 0.54, "charge": -0.54, "hydrogen_bonds_accepted": 1, "angle_from_the_leaving_atom": 73}, {"atoms": "Si2–H13", "group": "H", "length_ang": 1.487, "bond_order": 0.89, "charge": -0.19, "angle_from_the_leaving_atom": 126}], "other_changing_bonds": [{"atoms": "Ge4–O5", "length_ang": 2.619, "bond_order": 0.16}, {"atoms": "O5–O6", "length_ang": 1.654, "bond_order": 0.71}, {"atoms": "O10–H25", "length_ang": 1.062, "bond_order": 0.59}, {"atoms": "O12–H25", "length_ang": 1.436, "bond_order": 0.24}]}, {"point": "the products' complex", "molecules": "Ge₂SiH₇OF + C₂H₄O₂ + 3 H₂O", "free_energy_at_25_C_kJ_per_mol": {"ωB97M-V": -441.5, "PBE0-D3(BJ)": -420.1, "r²SCAN-D4": -425.8, "LC-ωPBE-D3(BJ)": -437.5, "ωB97M-V in C-PCM": -429.0}, "energy_without_thermal_terms_by_ωB97M-V_kJ_per_mol": -505.9, "centre": "Si2", "centre's_charge": 1.3, "centre's_neighbours": [{"atoms": "Si2–Ge4", "group": "GeH₃(O), which leaves", "length_ang": 3.202, "bond_order": 0, "charge": 0.82}, {"atoms": "Si2–F1", "group": "F", "length_ang": 1.639, "bond_order": 0.59, "charge": -0.6, "hydrogen_bonds_accepted": 0}, {"atoms": "Si2–Ge3", "group": "GeH₃", "length_ang": 2.391, "bond_order": 0.93, "charge": 0.16}, {"atoms": "Si2–O5", "group": "O(Ge)", "length_ang": 1.632, "bond_order": 0.79, "charge": -0.96, "hydrogen_bonds_accepted": 1}, {"atoms": "Si2–H13", "group": "H", "length_ang": 1.477, "bond_order": 0.88, "charge": -0.18}]}], "barrier": {"at_25_C_kJ_per_mol": {"ωB97M-V": 77.0, "PBE0-D3(BJ)": 63.4, "r²SCAN-D4": 30.8, "LC-ωPBE-D3(BJ)": 94.0, "ωB97M-V in C-PCM": 89.4}, "range_over_the_methods_kJ_per_mol": 63.2, "that_range_as_percent_of_ωB97M-V's_barrier": 82, "by_ωB97M-V_it_runs": "from the separate reactants to saddle 2", "its_parts_by_ωB97M-V_kJ_per_mol": {"energy_in_a_vacuum": 71.3, "the_continuum": -51.1, "zero_point_energy": 0.5, "thermal_enthalpy": -1.2, "minus_T_times_entropy": 57.5}, "the_same_rise_by_the_structures'_B3LYP-D4_kJ_per_mol": 61.5}, "rates": [{"celsius": 25, "barrier_by_ωB97M-V_kJ_per_mol": 77.0, "log10_of_the_rate_per_second_with_1_mol_per_L_of_etchant": {"ωB97M-V": -0.7, "PBE0-D3(BJ)": 1.7, "r²SCAN-D4": 7.4, "LC-ωPBE-D3(BJ)": -3.7, "ωB97M-V in C-PCM": -2.9}, "log10_of_the_dilute_rate_constant_from_the_separate_reactants_by_ωB97M-V_L_per_mol_s": -0.7}, {"celsius": 80, "barrier_by_ωB97M-V_kJ_per_mol": 88.1, "log10_of_the_rate_per_second_with_1_mol_per_L_of_etchant": {"ωB97M-V": -0.2, "PBE0-D3(BJ)": 1.9, "r²SCAN-D4": 6.7, "LC-ωPBE-D3(BJ)": -2.7, "ωB97M-V in C-PCM": -2.0}}], "net_reaction": {"about": "That bond's reaction with the neutral reagent, between separate molecules in the continuum with no explicit water, each at 1 mol/L but for water, which is pure. The path's own products may differ from these, as by taking up water. Against eight measured equilibria, ωB97M-V's net reactions are 28 kJ/mol (109%) too favourable for the four in which HF replaces a borate's OH, and 6 (47%) off on average for the rest.", "smiles": "CC(=O)OO + F[SiH]([GeH3])[GeH3] >> CC(=O)O + F[SiH]([GeH3])[O][GeH3]", "free_energy_at_25_C_kJ_per_mol": {"ωB97M-V": -460.3, "PBE0-D3(BJ)": -436.1, "r²SCAN-D4": -440.4, "LC-ωPBE-D3(BJ)": -454.9, "CCSD(T)": -464.1, "ωB97M-V in C-PCM": -455.5}, "energy_without_thermal_terms_by_ωB97M-V_kJ_per_mol": -467.4}, "starts_in_the_search": 7347, "series": ["Si(GeH₃)–GeH₃, with H or F on the centre, in which what changes is the number of F groups on the centre", "SiH(GeH₃)F–GeH₃ with each etchant"], "structures_ang": {"the separate cluster": ["F -0.341 1.748 -1.459", "Si 0.264 0.346 -0.837", "Ge -1.561 -1.177 -0.564", "Ge 1.387 0.869 1.210", "H 1.224 -0.150 -1.858", "H -1.018 -2.527 -0.054", "H -2.564 -0.625 0.467", "H -2.293 -1.404 -1.901", "H 2.007 -0.420 1.783", "H 0.388 1.438 2.236", "H 2.507 1.903 0.978"], "the reactants' complex": ["F -1.739 -2.237 -2.999", "Si -1.045 -1.180 -1.920", "Ge 1.201 -1.966 -1.666", "Ge -1.302 0.988 -2.900", "O -0.186 0.375 0.064", "O 0.868 1.330 -0.020", "C 1.905 1.023 0.793", "C 3.041 1.972 0.571", "O 1.897 0.087 1.566", "O 0.012 -1.915 2.196", "O -2.382 -0.776 2.888", "O -2.037 1.480 1.459", "H -1.874 -1.366 -0.706", "H 1.579 -2.852 -2.874", "H 1.351 -2.816 -0.388", "H 2.203 -0.800 -1.596", "H 0.057 1.707 -3.005", "H -1.896 0.876 -4.322", "H -2.247 1.863 -2.051", "H -0.094 -2.486 1.419", "H 2.716 2.890 0.065", "H 3.784 1.458 -0.061", "H 3.508 2.204 1.538", "H 0.589 -1.185 1.881", "H -1.522 -1.221 2.671", "H -2.382 -0.677 3.852", "H -2.264 0.699 2.034", "H -0.914 0.872 0.585", "H -2.828 1.654 0.926"], "saddle 1": ["F -0.559 -1.133 -3.760", "Si -0.246 -0.510 -2.188", "Ge -0.467 1.791 -2.818", "Ge -2.085 -1.618 -1.111", "O 0.155 0.080 -0.223", "O 1.427 0.741 -0.148", "C 2.322 0.080 0.610", "C 3.651 0.774 0.587", "O 2.073 -0.946 1.213", "O -0.226 -2.142 2.257", "O -1.722 -0.064 3.122", "O -1.291 1.478 1.137", "H 1.116 -1.084 -2.089", "H 0.679 2.232 -3.762", "H -0.482 2.771 -1.626", "H -1.782 2.002 -3.607", "H -2.779 -0.756 -0.036", "H -3.159 -2.019 -2.148", "H -1.624 -2.920 -0.411", "H 0.521 -1.708 1.789", "H 3.594 1.760 0.111", "H 4.354 0.137 0.028", "H 4.018 0.865 1.620", "H -0.710 -2.616 1.562", "H -1.216 -0.875 2.840", "H -2.650 -0.339 3.175", "H -0.799 2.263 1.432", "H -0.614 0.848 0.476", "H -1.500 0.907 1.970"], "intermediate 1": ["F -0.476 -1.379 -3.644", "Si -0.149 -0.658 -2.102", "Ge 0.006 1.571 -2.971", "Ge -2.226 -1.388 -1.130", "O 0.189 0.016 -0.249", "O 1.531 0.527 -0.142", "C 2.279 -0.132 0.759", "C 3.674 0.415 0.797", "O 1.865 -1.048 1.446", "O -0.618 -1.931 2.353", "O -1.985 0.311 2.886", "O -1.132 1.709 0.997", "H 1.101 -1.433 -1.908", "H 1.382 1.854 -3.625", "H -0.208 2.661 -1.896", "H -1.050 1.812 -4.078", "H -2.877 -0.355 -0.186", "H -3.261 -1.709 -2.235", "H -2.044 -2.686 -0.305", "H -1.094 -2.413 1.659", "H 3.803 1.267 0.119", "H 4.366 -0.394 0.517", "H 3.902 0.715 1.831", "H 0.207 -1.616 1.921", "H -1.494 -0.549 2.745", "H -1.706 0.639 3.756", "H -1.523 1.169 1.817", "H -0.583 1.005 0.413", "H -1.880 2.019 0.457"], "saddle 2": ["F 0.498 -3.949 -0.329", "Si 0.317 -2.244 -0.571", "Ge 2.669 -1.776 -0.654", "Ge -0.779 -2.230 1.668", "O -0.251 -0.581 -0.297", "O 0.069 0.425 -1.570", "C 0.867 1.417 -1.255", "C 1.276 2.224 -2.463", "O 1.277 1.665 -0.122", "O -2.402 2.066 1.547", "O -2.787 0.352 -0.232", "O -0.032 1.652 2.222", "H -0.371 -2.420 -1.878", "H 3.034 -0.626 -1.621", "H 3.196 -1.352 0.739", "H 3.507 -3.004 -1.086", "H -1.919 -3.277 1.602", "H 0.299 -2.768 2.640", "H -1.370 -0.955 2.298", "H -1.895 -0.082 -0.292", "H 1.326 3.286 -2.187", "H 2.285 1.890 -2.754", "H 0.595 2.074 -3.310", "H -2.472 2.958 1.162", "H -1.394 1.914 1.849", "H -2.610 1.359 0.788", "H -3.392 -0.339 0.080", "H -0.008 0.782 2.654", "H 0.468 1.539 1.373"], "the products' complex": ["F -1.345 -1.882 -2.999", "Si -0.549 -1.077 -1.813", "Ge 0.471 0.809 -2.871", "Ge -3.059 0.498 -0.599", "O -1.650 -0.684 -0.674", "O 1.594 0.144 0.145", "C 2.220 -0.772 0.682", "C 3.652 -1.081 0.355", "O 1.681 -1.586 1.565", "O -1.376 1.042 3.154", "O -0.857 -1.349 1.918", "O -0.075 2.159 1.035", "H 0.366 -2.086 -1.241", "H 1.953 0.512 -3.169", "H 0.383 2.065 -1.987", "H -0.237 1.110 -4.210", "H -3.447 0.493 0.880", "H -2.507 1.843 -1.088", "H -4.140 -0.079 -1.521", "H -0.975 1.536 2.394", "H 3.666 -1.950 -0.324", "H 4.209 -1.358 1.261", "H 4.124 -0.228 -0.147", "H -2.324 1.239 3.110", "H -1.079 -0.531 2.430", "H 0.675 -1.418 1.702", "H -1.204 -1.172 1.016", "H -0.631 2.406 0.280", "H 0.459 1.399 0.714"]}, "run_times": ["search by a learned potential (OrbMol-v2) plus a model of solvation (29 atoms): 1,134 s on 32 vCPUs (AMD EPYC).", "convergence of saddles, with the descents to their ends, by B3LYP-D4 in C-PCM water, in PySCF, 5 runs (29 atoms): 908 to 2,192 s each on 16 vCPUs (AMD EPYC, Intel Xeon).", "relaxation of the lowest candidates by B3LYP-D4 in C-PCM water, in PySCF, 4 runs (29 atoms): 74 to 703 s each on 16 vCPUs (AMD EPYC, Intel Xeon).", "vibrations by B3LYP-D4 in C-PCM water, in PySCF, 5 runs (29 atoms): 658 to 1,356 s each on 32 vCPUs (AMD EPYC, Intel Xeon).", "def2-TZVPD single points in PySCF, in four functionals in SMD water, and in ωB97M-V also in C-PCM and a vacuum, 7 runs (29 atoms): 614 to 1,346 s each on 8 vCPUs (AMD EPYC, Intel Xeon).", "search by a learned potential (OrbMol-v2) plus a model of solvation, 3 runs (11 to 18 atoms): 18 to 634 s each on 16 vCPUs (AMD EPYC).", "relaxation of the lowest candidates by B3LYP-D4 in C-PCM water, in PySCF, 5 runs (8 to 18 atoms): 30 to 246 s each on 4 vCPUs (AMD EPYC).", "vibrations by B3LYP-D4 in C-PCM water, in PySCF, 3 runs (8 to 11 atoms): 50 to 245 s each on 4 vCPUs (AMD EPYC).", "vibrations by B3LYP-D4 in C-PCM water, in PySCF, 2 runs (12 to 18 atoms): 106 to 214 s each on 16 vCPUs (AMD EPYC).", "search by a learned potential (OrbMol-v2) plus a model of solvation, 2 runs (8 to 9 atoms): 22 to 279 s each on 4 vCPUs (AMD EPYC).", "def2-TZVPD single points in PySCF, in four functionals in SMD water, and in ωB97M-V also in C-PCM and a vacuum, 5 runs (8 to 18 atoms): 44 to 325 s each on 4 vCPUs (AMD EPYC, Intel Xeon)."]}